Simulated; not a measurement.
{"material": "Mg(0001) on MoB₂(10−14) (rhombohedral MoB₂ structure)", "family": "metal films on borides", "design": {"metal": "Mg(0001)", "substrate": "MoB2(10-14)"}, "interface": "Mg(0001) on MoB₂(10−14) (rhombohedral MoB₂ structure)", "metal_structure": "hcp", "model": "A clean film on a clean face, at 0 K. It is strained to a common cell with at least six of its atoms to a layer, and never to a smaller one or a multiple of that, even where the two lattices match, so it usually meets the face at many different sites. The work of adhesion is the work to part them, or twice the metal's surface energy if that is less. The contact angle follows from it by the Young–Dupré equation.", "method": "r²SCAN+rVV10 with PAW at 450 eV, in the DFT code. The learned potential PET-MAD searched for the face's reconstruction and the film's placing, and DFT relaxed the lowest that it found, with the ceramic's lower half held and the film's outer layers rigid. There is no dipole correction. Each material's crystal and surface energy, and an insulator's band edges, were calculated once beforehand, and aren't among this design's timed runs.", "check_against_measurements": {"summary": "The work of adhesion was compared with published wetting, mostly read at second hand (Samsonov 1973, Passerone 2006 and 2007, and others). Nearly all is of liquid drops, whose works were divided by 0.78, the median ratio of the liquids' measured tensions to the calculated surface energies. On 18 pairs, changes were 1.21 J/m² off, against 1.36 for predicting none. All 18 were calculated to wet fully, though 13 were measured at over 90°, perhaps on oxidised faces. Each value is then twice the metal's surface energy, whatever the substrate. With one disputed pair, Cu on TiB₂, the method is no better than predicting no change. The height is unchecked. Those pairs are all on TiB₂, ZrB₂ and HfB₂, so the other borides are unchecked, as are films of Sb, Bi and compounds.", "properties": {"work of adhesion": {"bar": "missed, with an error in a change of 1.21 J/m² where at most 0.45 was allowed, and 55% of signs right where 80% were needed", "least_change_taken_as_resolved": "1.3 J/m²"}}}, "work_of_adhesion_J_per_m2": 1.33, "work_to_part_J_per_m2": 2.51, "work_to_part_before_sides_relax_J_per_m2": 2.78, "work_to_part_by_PET_MAD_J_per_m2": 2.2, "contact_angle_degrees": 0, "metal_surface_energy_J_per_m2": 0.66, "ceramic_surface_energy_mean_of_both_faces_J_per_m2": 2.72, "first_layer_above_highest_ceramic_atom_angstrom": 1.93, "first_layer_to_nearest_ceramic_atom": {"Mg–B": {"least_angstrom": 2.33, "mean_angstrom": 2.51}, "Mg–Mo": {"least_angstrom": 2.79, "mean_angstrom": 2.94}}, "in_the_top_angstrom_of_a_cell_of_the_bare_face": "4 B and 2 Mo", "area_angstrom2": 116.9, "film_principal_strains": [0.0359, -0.011], "angle_as_laid_between_film_shortest_in_plane_bond_and_face_shortest_repeat_degrees": 10.4, "k_mesh": [3, 2, 1], "crystals": ["MoB₂ is indexed in R-3m, with a = 3.010 Å, c = 20.848 Å, as DFT relaxed it. It started from the Materials Project's entry mp-2331, which PET-MAD relaxed first."], "structure_relaxed_by_PET_MAD": {"cell_angstrom": [[-8.332, 0.0, 0.0], [-2.897, -14.032, 0.0], [0.0, 0.0, 28.618]], "elements": ["B", "B", "B", "B", "B", "Mo", "Mo", "Mo", "Mo", "Mo", "B", "B", "B", "B", "B", "B", "B", "B", "B", "B", "Mo", "Mo", "Mo", "Mo", "Mo", "B", "B", "B", "B", "B", "B", "B", "B", "B", "B", "Mo", "Mo", "Mo", "Mo", "Mo", "B", "B", "B", "B", "B", "B", "B", "B", "B", "B", "Mo", "Mo", "Mo", "Mo", "Mo", "B", "B", "B", "B", "B", "B", "B", "B", "B", "B", "Mo", "Mo", "Mo", "Mo", "Mo", "B", "B", "B", "B", "B", "B", "B", "B", "B", "B", "Mo", "Mo", "Mo", "Mo", "Mo", "B", "B", "B", "B", "B", "B", "B", "B", "B", "B", "Mo", "Mo", "Mo", "Mo", "Mo", "B", "B", "B", "B", "B", "B", "B", "B", "B", "B", "Mo", "Mo", "Mo", "Mo", "Mo", "B", "B", "B", "B", "B", "Mg", "Mg", "Mg", "Mg", "Mg", "Mg", "Mg", "Mg", "Mg", "Mg", "Mg", "Mg", "Mg", "Mg", "Mg", "Mg", "Mg", "Mg", "Mg", "Mg", "Mg", "Mg", "Mg", "Mg", "Mg", "Mg", "Mg", "Mg", "Mg", "Mg", "Mg", "Mg", "Mg", "Mg", "Mg", "Mg", "Mg", "Mg", "Mg", "Mg", "Mg", "Mg", "Mg", "Mg", "Mg", "Mg", "Mg", "Mg", "Mg", "Mg", "Mg", "Mg"], "positions_angstrom": [[-5.729, -11.9, 5.642], [-6.816, -9.094, 5.642], [-7.903, -6.287, 5.642], [-1.745, -0.674, 5.642], [-8.99, -3.481, 5.642], [-4.7, -9.889, 5.605], [-5.787, -7.082, 5.605], [-6.874, -4.276, 5.605], [-3.613, -12.695, 5.605], [-7.961, -1.469, 5.605], [-9.796, -13.476, 5.5], [-2.551, -10.67, 5.5], [-3.638, -7.864, 5.5], [-5.812, -2.251, 5.5], [-4.725, -5.057, 5.5], [-9.852, -11.884, 6.03], [-2.606, -9.078, 6.03], [-3.693, -6.271, 6.03], [-5.867, -0.658, 6.03], [-4.78, -3.465, 6.03], [-7.754, -12.686, 6.47], [-8.841, -9.879, 6.47], [-1.596, -7.073, 6.47], [-3.77, -1.46, 6.47], [-2.683, -4.266, 6.47], [-6.653, -10.644, 6.341], [-7.74, -7.838, 6.341], [-8.827, -5.031, 6.341], [-5.566, -13.451, 6.341], [-1.581, -2.225, 6.341], [-5.335, -10.135, 7.714], [-6.422, -7.328, 7.714], [-7.509, -4.522, 7.714], [-4.248, -12.941, 7.714], [-8.596, -1.716, 7.714], [-10.366, -13.698, 7.805], [-3.121, -10.891, 7.805], [-4.208, -8.085, 7.805], [-6.382, -2.472, 7.805], [-5.295, -5.278, 7.805], [-9.255, -11.654, 7.842], [-2.01, -8.847, 7.842], [-3.097, -6.041, 7.842], [-5.271, -0.428, 7.842], [-4.184, -3.234, 7.842], [-8.352, -12.918, 8.647], [-9.439, -10.111, 8.647], [-2.194, -7.305, 8.647], [-4.368, -1.692, 8.647], [-3.281, -4.498, 8.647], [-7.199, -10.857, 8.709], [-8.286, -8.051, 8.709], [-9.373, -5.244, 8.709], [-6.112, -13.664, 8.709], [-2.128, -2.438, 8.709], [-4.969, -11.607, 8.776], [-6.056, -8.801, 8.776], [-7.143, -5.994, 8.776], [-0.985, -0.382, 8.776], [-8.23, -3.188, 8.776], [-10.945, -13.921, 10.055], [-3.696, -11.116, 10.063], [-4.78, -8.31, 10.06], [-6.96, -2.696, 10.045], [-5.868, -5.504, 10.049], [-9.801, -11.862, 10.137], [-2.554, -9.061, 10.14], [-3.642, -6.256, 10.133], [-5.82, -0.634, 10.125], [-4.731, -3.448, 10.123], [-7.567, -12.61, 10.209], [-8.654, -9.811, 10.211], [-9.742, -7.008, 10.2], [-3.584, -1.382, 10.199], [-2.494, -4.193, 10.188], [-7.776, -11.081, 11.025], [-8.861, -8.282, 11.014], [-1.616, -5.473, 10.995], [-6.693, -13.881, 11.016], [-2.708, -2.655, 11.0], [-5.548, -11.831, 11.078], [-6.633, -9.023, 11.069], [-7.723, -6.222, 11.041], [-1.567, -0.606, 11.066], [-8.815, -3.413, 11.045], [-3.338, -12.592, 11.106], [-4.419, -9.781, 11.116], [-5.507, -6.975, 11.107], [-7.691, -1.367, 11.087], [-6.599, -4.173, 11.087], [-10.387, -12.109, 12.449], [-3.138, -9.288, 12.458], [-4.223, -6.473, 12.437], [-6.404, -0.884, 12.403], [-5.308, -3.685, 12.4], [-8.188, -12.847, 12.463], [-9.262, -10.053, 12.475], [-2.015, -7.246, 12.45], [-4.21, -1.623, 12.43], [-3.119, -4.436, 12.4], [-7.098, -10.804, 12.688], [-8.189, -8.0, 12.681], [-9.295, -5.208, 12.657], [-6.026, -13.628, 12.686], [-2.058, -2.413, 12.678], [-6.145, -12.053, 13.409], [-7.212, -9.211, 13.353], [-8.31, -6.418, 13.277], [-2.195, -0.866, 13.416], [-1.116, -3.667, 13.346], [-5.065, -10.016, 13.285], [-6.156, -7.162, 13.275], [-7.248, -4.396, 13.242], [-3.978, -12.887, 13.274], [-8.324, -1.67, 13.256], [-10.161, -13.675, 13.227], [-2.917, -10.847, 13.3], [-3.979, -7.986, 13.341], [-6.155, -2.406, 13.193], [-5.037, -5.158, 13.317], [-13.709, -23.213, 14.975], [-15.827, -25.533, 15.638], [-11.63, -17.81, 15.645], [-14.43, -20.136, 14.886], [-16.588, -22.442, 15.639], [-18.766, -24.753, 15.128], [-10.006, -12.311, 15.087], [-12.173, -14.579, 15.653], [-14.517, -16.918, 14.915], [-17.21, -19.242, 15.624], [-11.22, -21.403, 15.373], [-15.158, -13.813, 15.0], [-9.262, -15.878, 15.441], [-13.16, -21.594, 17.782], [-15.447, -23.771, 18.075], [-11.319, -16.161, 18.1], [-13.774, -18.392, 17.78], [-16.078, -20.568, 18.041], [-18.499, -22.71, 17.998], [-12.483, -24.784, 17.769], [-11.923, -12.92, 18.103], [-14.358, -15.166, 17.834], [-16.708, -17.314, 17.987], [-10.776, -19.486, 18.046], [-17.854, -25.948, 17.933], [-8.972, -13.981, 17.845], [-13.61, -23.373, 20.556], [-15.979, -25.532, 20.556], [-11.855, -17.976, 20.556], [-14.224, -20.135, 20.556], [-16.592, -22.294, 20.556], [-18.961, -24.453, 20.556], [-10.1, -12.579, 20.556], [-12.468, -14.738, 20.556], [-14.837, -16.897, 20.556], [-17.206, -19.056, 20.556], [-11.242, -21.214, 20.556], [-15.45, -13.659, 20.556], [-9.487, -15.818, 20.556], [-13.025, -21.574, 23.118], [-15.394, -23.733, 23.118], [-11.27, -16.177, 23.118], [-13.639, -18.336, 23.118], [-16.007, -20.495, 23.118], [-18.376, -22.654, 23.118], [-12.412, -24.812, 23.118], [-11.883, -12.939, 23.118], [-14.252, -15.098, 23.118], [-16.621, -17.257, 23.118], [-10.657, -19.416, 23.118], [-17.762, -25.892, 23.118], [-8.902, -14.018, 23.118]]}, "structure_relaxed_by_DFT": {"cell_angstrom": [[-8.332, 0.0, 0.0], [-2.897, -14.032, 0.0], [0.0, 0.0, 28.618]], "elements": ["B", "B", "B", "B", "B", "Mo", "Mo", "Mo", "Mo", "Mo", "B", "B", "B", "B", "B", "B", "B", "B", "B", "B", "Mo", "Mo", "Mo", "Mo", "Mo", "B", "B", "B", "B", "B", "B", "B", "B", "B", "B", "Mo", "Mo", "Mo", "Mo", "Mo", "B", "B", "B", "B", "B", "B", "B", "B", "B", "B", "Mo", "Mo", "Mo", "Mo", "Mo", "B", "B", "B", "B", "B", "B", "B", "B", "B", "B", "Mo", "Mo", "Mo", "Mo", "Mo", "B", "B", "B", "B", "B", "B", "B", "B", "B", "B", "Mo", "Mo", "Mo", "Mo", "Mo", "B", "B", "B", "B", "B", "B", "B", "B", "B", "B", "Mo", "Mo", "Mo", "Mo", "Mo", "B", "B", "B", "B", "B", "B", "B", "B", "B", "B", "Mo", "Mo", "Mo", "Mo", "Mo", "B", "B", "B", "B", "B", "Mg", "Mg", "Mg", "Mg", "Mg", "Mg", "Mg", "Mg", "Mg", "Mg", "Mg", "Mg", "Mg", "Mg", "Mg", "Mg", "Mg", "Mg", "Mg", "Mg", "Mg", "Mg", "Mg", "Mg", "Mg", "Mg", "Mg", "Mg", "Mg", "Mg", "Mg", "Mg", "Mg", "Mg", "Mg", "Mg", "Mg", "Mg", "Mg", "Mg", "Mg", "Mg", "Mg", "Mg", "Mg", "Mg", "Mg", "Mg", "Mg", "Mg", "Mg", "Mg"], "positions_angstrom": [[-5.729, -11.9, 5.642], [-6.816, -9.094, 5.642], [-7.903, -6.287, 5.642], [-1.745, -0.674, 5.642], [-8.99, -3.481, 5.642], [-4.7, -9.889, 5.605], [-5.787, -7.082, 5.605], [-6.874, -4.276, 5.605], [-3.613, -12.695, 5.605], [-7.961, -1.469, 5.605], [-9.796, -13.476, 5.5], [-2.551, -10.67, 5.5], [-3.638, -7.864, 5.5], [-5.812, -2.251, 5.5], [-4.725, -5.057, 5.5], [-9.852, -11.884, 6.03], [-2.606, -9.078, 6.03], [-3.693, -6.271, 6.03], [-5.867, -0.658, 6.03], [-4.78, -3.465, 6.03], [-7.754, -12.686, 6.47], [-8.841, -9.879, 6.47], [-1.596, -7.073, 6.47], [-3.77, -1.46, 6.47], [-2.683, -4.266, 6.47], [-6.653, -10.644, 6.341], [-7.74, -7.838, 6.341], [-8.827, -5.031, 6.341], [-5.566, -13.451, 6.341], [-1.581, -2.225, 6.341], [-5.335, -10.135, 7.714], [-6.422, -7.328, 7.714], [-7.509, -4.522, 7.714], [-4.248, -12.941, 7.714], [-8.596, -1.716, 7.714], [-10.366, -13.698, 7.805], [-3.121, -10.891, 7.805], [-4.208, -8.085, 7.805], [-6.382, -2.472, 7.805], [-5.295, -5.278, 7.805], [-9.255, -11.654, 7.842], [-2.01, -8.847, 7.842], [-3.097, -6.041, 7.842], [-5.271, -0.428, 7.842], [-4.184, -3.234, 7.842], [-8.352, -12.918, 8.647], [-9.439, -10.111, 8.647], [-2.194, -7.305, 8.647], [-4.368, -1.692, 8.647], [-3.281, -4.498, 8.647], [-7.199, -10.857, 8.709], [-8.286, -8.051, 8.709], [-9.373, -5.244, 8.709], [-6.112, -13.664, 8.709], [-2.128, -2.438, 8.709], [-4.969, -11.607, 8.776], [-6.056, -8.801, 8.776], [-7.143, -5.994, 8.776], [-0.985, -0.382, 8.776], [-8.23, -3.188, 8.776], [-10.973, -13.93, 10.037], [-3.725, -11.123, 10.044], [-4.807, -8.317, 10.041], [-6.986, -2.706, 10.031], [-5.893, -5.512, 10.032], [-9.815, -11.866, 10.13], [-2.569, -9.064, 10.133], [-3.656, -6.259, 10.127], [-5.83, -0.639, 10.122], [-4.743, -3.449, 10.119], [-7.589, -12.618, 10.195], [-8.676, -9.816, 10.194], [-9.765, -7.012, 10.185], [-3.605, -1.389, 10.185], [-2.518, -4.199, 10.178], [-7.778, -11.08, 10.99], [-8.867, -8.28, 10.981], [-1.624, -5.47, 10.97], [-6.694, -13.88, 10.988], [-2.711, -2.654, 10.974], [-5.567, -11.837, 11.06], [-6.653, -9.028, 11.045], [-7.745, -6.228, 11.019], [-1.585, -0.615, 11.044], [-8.834, -3.422, 11.022], [-3.347, -12.595, 11.096], [-4.431, -9.783, 11.105], [-5.52, -6.976, 11.095], [-7.7, -1.371, 11.082], [-6.612, -4.174, 11.081], [-10.396, -12.101, 12.406], [-3.154, -9.288, 12.416], [-4.24, -6.475, 12.409], [-6.41, -0.882, 12.39], [-5.324, -3.683, 12.395], [-8.201, -12.844, 12.431], [-9.279, -10.05, 12.439], [-2.032, -7.247, 12.418], [-4.214, -1.62, 12.405], [-3.122, -4.432, 12.391], [-7.092, -10.802, 12.647], [-8.197, -8.002, 12.652], [-9.301, -5.206, 12.641], [-6.01, -13.617, 12.643], [-2.047, -2.399, 12.639], [-6.137, -12.048, 13.374], [-7.2, -9.208, 13.308], [-8.303, -6.416, 13.248], [-2.185, -0.853, 13.376], [-1.1, -3.651, 13.304], [-5.05, -10.011, 13.265], [-6.149, -7.169, 13.251], [-7.24, -4.403, 13.231], [-3.96, -12.864, 13.258], [-8.317, -1.65, 13.244], [-10.17, -13.664, 13.19], [-2.913, -10.838, 13.266], [-3.987, -7.983, 13.306], [-6.166, -2.4, 13.197], [-5.057, -5.164, 13.287], [-13.633, -23.203, 14.947], [-15.855, -25.528, 15.621], [-11.684, -17.838, 15.603], [-14.334, -20.105, 14.875], [-16.533, -22.412, 15.623], [-18.825, -24.685, 15.142], [-10.022, -12.378, 15.152], [-12.273, -14.602, 15.625], [-14.695, -16.947, 14.908], [-17.156, -19.198, 15.612], [-11.161, -21.326, 15.405], [-15.3, -13.822, 14.987], [-9.343, -15.828, 15.473], [-13.113, -21.578, 17.81], [-15.402, -23.758, 18.04], [-11.296, -16.154, 18.061], [-13.747, -18.364, 17.802], [-16.04, -20.547, 18.014], [-18.452, -22.703, 17.978], [-12.452, -24.783, 17.815], [-11.88, -12.918, 18.056], [-14.344, -15.144, 17.831], [-16.674, -17.291, 17.966], [-10.737, -19.451, 18.021], [-17.83, -25.941, 17.91], [-8.939, -13.989, 17.871], [-13.605, -23.37, 20.483], [-15.974, -25.529, 20.483], [-11.85, -17.973, 20.483], [-14.219, -20.132, 20.483], [-16.587, -22.29, 20.483], [-18.956, -24.449, 20.483], [-10.095, -12.576, 20.483], [-12.463, -14.735, 20.483], [-14.832, -16.894, 20.483], [-17.2, -19.052, 20.483], [-11.237, -21.211, 20.483], [-15.445, -13.655, 20.483], [-9.481, -15.814, 20.483], [-13.02, -21.571, 23.046], [-15.389, -23.73, 23.046], [-11.265, -16.174, 23.046], [-13.634, -18.333, 23.046], [-16.002, -20.492, 23.046], [-18.371, -22.65, 23.046], [-12.407, -24.809, 23.046], [-11.878, -12.936, 23.046], [-14.247, -15.094, 23.046], [-16.615, -17.253, 23.046], [-10.652, -19.412, 23.046], [-17.757, -25.888, 23.046], [-8.896, -14.015, 23.046]]}, "work_of_adhesion_is_capped": "The calculated work to part is larger than the metal's own work of cohesion, so the work of adhesion is the latter. The work to part is the interface's, and a margin of under about 0.1 J/m² doesn't settle which would break first.", "run_times": ["search of a film's placings with PET-MAD (172 atoms): 91 s on 16 vCPUs (AMD EPYC).", "r²SCAN+rVV10 relaxation of a slab, 5 runs (52 to 172 atoms): 29 to 314 s each on 16 vCPUs (AMD EPYC, Intel Xeon)."]}